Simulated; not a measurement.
{"formula": "C13H12Cl2N4OPb", "space_group": "P-1", "property": "spin–orbit splittings at the band edges", "method": {"name": "r²SCAN with spin–orbit coupling", "program": "dft", "known_error": "In our tests on 11 semiconductors with no atom heavier than tellurium, r²SCAN's split-off energies were typically 5% under the measured ones (in Carrier and Wei, arXiv:cond-mat/0403409), while its gaps are usually too narrow, and its spin splittings have had only one test against measurement (Sakano et al., arXiv:1205.3005)."}, "notes": ["The bands, and so the gap, were made self-consistent with spin–orbit coupling, with no atom moved.", "The crystal has an inversion, which with time reversal keeps every level twofold, so no band's spins are split.", "Coordinates of k are in the reciprocal axes of the conventional cell.", "The remaining notes are on the crystal's structure and ground state.", "The gap in r²SCAN+rVV10 is typically 20 to 30% too narrow, by our tests."], "values": {"r²SCAN_gap_without_the_coupling_eV": 2.36, "r²SCAN_gap_with_the_coupling_eV": 2.35, "valence_top_at": "zone-boundary point k = (0.5, 0, 0)", "conduction_bottom_at": "zone-boundary point k = (0.5, 0, 0)", "valence_spin_splitting_meV": 0, "valence_spin_splitting_coefficient_α_eV_Å": 0, "conduction_spin_splitting_meV": 0, "conduction_spin_splitting_coefficient_α_eV_Å": 0}, "structure": {"cell": {"a": 7.893, "b": 8.552, "c": 10.853, "alpha": 101.6, "beta": 92.59, "gamma": 94.77}, "sites": [["Pb", "2i", 0.1238, 0.1587, 0.163], ["C", "2i", 0.0049, 0.7823, 0.436], ["C", "2i", 0.0629, 0.8537, 0.3387], ["C", "2i", 0.1192, 0.6955, 0.5031], ["C", "2i", 0.123, 0.5363, 0.7743], ["C", "2i", 0.1632, 0.1991, 0.5324], ["C", "2i", 0.1767, 0.3738, 0.9305], ["C", "2i", 0.1942, 0.0479, 0.6935], ["C", "2i", 0.2437, 0.4513, 0.8396], ["C", "2i", 0.2634, 0.1139, 0.5979], ["C", "2i", 0.2755, 0.6388, 0.4425], ["C", "2i", 0.4134, 0.4344, 0.8124], ["C", "2i", 0.4286, 0.2673, 0.9639], ["C", "2i", 0.4936, 0.6593, 0.1247], ["O", "2i", 0.0274, 0.461, 0.1986], ["N", "2i", 0.0335, 0.0635, 0.7237], ["N", "2i", 0.0735, 0.6736, 0.6118], ["N", "2i", 0.183, 0.5999, 0.6779], ["N", "2i", 0.2669, 0.2852, 0.9914], ["H", "2i", 0.0448, 0.3815, 0.9525], ["H", "2i", 0.1931, 0.8474, 0.311], ["H", "2i", 0.2152, 0.2511, 0.4574], ["H", "2i", 0.2499, 0.6051, 0.3407], ["H", "2i", 0.2691, 0.9808, 0.7473], ["H", "2i", 0.3114, 0.6275, 0.6738], ["H", "2i", 0.3144, 0.5342, 0.4757], ["H", "2i", 0.3825, 0.7319, 0.4651], ["H", "2i", 0.3613, 0.6753, 0.1417], ["H", "2i", 0.3939, 0.0972, 0.5752], ["H", "2i", 0.4737, 0.4939, 0.7442], ["H", "2i", 0.4974, 0.1931, 0.015], ["Cl", "2i", 0.187, 0.8778, -0.004], ["Cl", "2i", 0.4519, 0.1969, 0.2926]], "relaxed_in": "r²SCAN+rVV10", "starting_structure": "a measured one from the Crystallography Open Database"}, "ground_state": {"method": "r²SCAN+rVV10", "program": "dft", "energy_above_hull_meV_per_atom": 222, "magnetic_order": "none"}, "notes_on_the_results": {"notes": ["Without the coupling, neither edge is a threefold level that lies clear of the other bands, so no split-off energy is given."]}, "run_times": {"this_property": ["r²SCAN single point, 2 runs (66 atoms): 11 s (18 k-points) and 28 s (60 k-points) on 16 vCPUs (AMD EPYC).", "r²SCAN single point with band energies, 2 runs (66 atoms, 18 k-points): 15 s (bands at 15 k-points) and 31 s (bands at 66 k-points) on 16 vCPUs (AMD EPYC).", "r²SCAN+SOC single point with band energies (66 atoms, 18 k-points, with a search for the band edges over many further k-points): 35 s on 16 vCPUs (AMD EPYC).", "Together these used 32 vCPU-minutes."]}}